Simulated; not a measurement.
{"formula": "Y4Pd3Zn", "space_group": "Pmm2", "property": "electric field gradients and quadrupole couplings", "method": {"name": "r²SCAN", "program": "our DFT code", "known_error": "In our tests on 74 crystals, 83 quadrupole couplings of various elements lay typically 10% from the measured ones, and within 25% four times in five, though small ones can be far off."}, "notes": ["The gradients are for atoms at rest. Vzz is the tensor's principal value of largest size. A coupling is the size of eQVzz/h, for the isotope's tabulated quadrupole moment Q (Stone, IAEA, INDC(NDS)-0833, 2021). A site's number counts its element's sites in the structure's order."], "caution": "Some of these results are doubtful; see the notes after them.", "structure": {"cell": {"a": 3.76, "b": 4.514, "c": 10.66}, "sites": [["Y", "1a", 0, 0, 0], ["Y", "1b", 0, 0.5, 0.2854], ["Y", "1c", 0.5, 0, 0.5044], ["Y", "1d", 0.5, 0.5, 0.774], ["Pd", "1a", 0, 0, 0.7248], ["Pd", "1b", 0, 0.5, 0.5554], ["Pd", "1c", 0.5, 0, 0.2165], ["Zn", "1d", 0.5, 0.5, 0.0642]], "relaxed_in": "r²SCAN", "starting_structure": "a calculated one from the Alexandria database"}, "values": {"sites": {"Y1": {"Vzz_1e21_V_per_m2": 0.75, "asymmetry": 0.89}, "Y2": {"Vzz_1e21_V_per_m2": -2.14, "asymmetry": 0.12}, "Y3": {"Vzz_1e21_V_per_m2": 0.77, "asymmetry": 0.64}, "Y4": {"Vzz_1e21_V_per_m2": -1.43, "asymmetry": 0.87}, "Pd1": {"Vzz_1e21_V_per_m2": -5.52, "asymmetry": 0.37, "isotope": "105Pd", "quadrupole_coupling_size_MHz": 88.1, "highest_NQR_line_MHz": 25.8}, "Pd2": {"Vzz_1e21_V_per_m2": -5.93, "asymmetry": 0.3, "isotope": "105Pd", "quadrupole_coupling_size_MHz": 94.6, "highest_NQR_line_MHz": 27.9}, "Pd3": {"Vzz_1e21_V_per_m2": 7.27, "asymmetry": 0.75, "isotope": "105Pd", "quadrupole_coupling_size_MHz": 116, "highest_NQR_line_MHz": 32.0}, "Zn": {"Vzz_1e21_V_per_m2": 4.46, "asymmetry": 0.35, "Vzz_axis": "along a", "isotope": "67Zn", "quadrupole_coupling_size_MHz": 13.2, "highest_NQR_line_MHz": 3.86}}}, "ground_state": {"method": "r²SCAN", "program": "our DFT code", "energy_above_hull_meV_per_atom": 2, "magnetic_order": "none"}, "notes_on_the_results": {"notes": ["The gradient at Pd1, Pd2 and Pd3 is what is left of large parts that cancel. In our repeats of gradients over 0.3 × 10²¹ V/m² that passed our other checks, our DFT code's and VASP's sizes differed by over a quarter at 3 of 36 sites of Pd and 12 of 55 of Pt.", "At Y1, Y2, Y3, Y4, Pd1, Pd2 and Pd3, a coarser mesh of k-points may change the gradient by up to a quarter, or by 0.04 × 10²¹ V/m² where it is small.", "Where the asymmetry is near 1, Vzz's sign and axis say little."]}, "run_times": {"this_property": ["Our DFT code, r²SCAN single point with electric field gradients, 2 runs (8 atoms): 32 s (960 k-points) and 45 s (2,244 k-points) on 16 vCPUs (AMD EPYC)."]}}